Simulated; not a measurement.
{"formula": "Ti3Sn7O20", "space_group": "Cmmm", "property": "point defect", "of": {"defect": "Al on Ti's site", "site": ["Ti", "2a", 0, 0, 0]}, "method": {"name": "HSE06 supercell at one k-point, with the atoms held where r²SCAN left them after a search in PBEsol, and corrected for its size", "program": "VASP 6.6.1, with our DFT code for the band gap and the permittivities, and pydefect 0.10.1 for the correction", "known_error": "Only two deep acceptors' levels were checked, which were 0.06 and 0.13 eV deeper than measured; it binds localised holes less deeply than our study in r²SCAN, by up to 2 eV in the widest gaps."}, "notes": ["Charges from +1 to −1 were calculated, in a supercell of 120 atoms whose images lie 9.4 Å apart. There, at one mean-value k-point, away from Γ, VASP relaxed nine defect structures with PBEsol, and then, with r²SCAN, the best at each charge that the defect held. A relaxation stops, often at its first step in the second functional, once it is predicted to gain under 4 meV more in the first or 8 meV in the second, and that gain is counted. One that runs out of steps may have up to 50 meV left. The size correction (after Kumagai and Oba) uses a static permittivity of 20 to 23 by axis. Of two sites it is on the one that is lowest at a charge of −1, by 0.10 eV in PBEsol. Its other charges were started only there, and on another site its levels may differ.", "Only the nearest neighbours are listed, so longer bonds may be left out.", "In such a compound of Ti, HSE06's gap may be too wide as well as too narrow, and the levels' depths err with it.", "The remaining notes are on the crystal's structure and ground state.", "The gap in r²SCAN is typically 20 to 30% too narrow, by our tests."], "values": {"host_band_gap_eV": 3.7, "stable_charges": [0, -1], "further_charges_may_be_stable": true, "transition_levels": [{"charges": "0/-1", "above_valence_band_eV": 0.56, "below_conduction_band_eV": 3.14}]}, "structure": {"cell": {"a": 6.657, "b": 6.662, "c": 15.678}, "sites": [["Ti", "2a", 0, 0, 0], ["Ti", "4l", 0, 0.5, 0.2995], ["Sn", "2c", 0.5, 0, 0.5], ["Sn", "4k", 0, 0, 0.1993], ["Sn", "4k", 0, 0, 0.3975], ["Sn", "4l", 0, 0.5, 0.0995], ["O", "4h", 0.1942, 0, 0.5], ["O", "4i", 0, 0.2972, 0], ["O", "8n", 0, 0.3088, 0.2032], ["O", "8n", 0, 0.3092, 0.3955], ["O", "8o", 0.1912, 0, 0.0959], ["O", "8o", 0.2029, 0, 0.2987]], "relaxed_in": "r²SCAN", "starting_structure": "a calculated one from the Materials Project"}, "ground_state": {"method": "r²SCAN", "program": "our DFT code", "energy_above_hull_meV_per_atom": 30, "magnetic_order": "none"}, "notes_on_the_results": {"notes": ["VASP then ran HSE06 on two of the defect's structures and on the perfect cell, with the atoms held. Those are the states that were stable in r²SCAN or might become so, and the hybrid hasn't tested any other charge. The valence-band top is the perfect cell's highest level, moved by r²SCAN's step from its k-point to the true top, and the gap of 3.7 eV is HSE06's by our DFT code. These values leave out spin–orbit coupling, which hardly changes the ground state's gap.", "As the Fermi level rises through the gap, the defect's charge goes from 0 to −1. (0/−1) lies 0.56 eV above the valence-band top and 3.14 eV below the conduction-band bottom. No positive state was found to be stable in the gap (but no starting structure put a second hole into the first one's distortion).", "Counting from the valence-band top, the study from r²SCAN's energies, in the same gap, has (0/−1) at 0.86 eV. That study's energy at a charge of 0 isn't plain r²SCAN's, whose self-interaction tends to spread a carrier. The trapped hole's energy is taken from its orbital, as calculated in the same structure without that carrier.", "At a charge of −1, it has 6 O at 1.94 Å, where Ti had 6 O at 1.97 Å. At a charge of 0, with one unpaired electron and 75% of the atoms' spin on one O, it has 6 O at 1.87 to 2.03 Å, where Ti had 6 O at 1.97 Å.", "With self-interaction taken out, the study in r²SCAN traps a hole 0.86 eV from the valence-band top, at a charge of 0. Methods can differ by half an eV or more on such a carrier, even on one structure."]}, "run_times": {"this_property": ["Our DFT code, r²SCAN single point (30 atoms, 32 k-points): 15 s on 4 vCPUs (Intel Xeon 6975P-C).", "Our DFT code, HSE06 single point with band energies (30 atoms, 36 k-points, bands at 2 k-points): 78 s on 16 vCPUs (AMD EPYC 9R45).", "Our DFT code, r²SCAN single point with band energies (30 atoms, 50 k-points, bands at 4 k-points): 11 s on 4 vCPUs (AMD EPYC 9R45).", "Our DFT code, r²SCAN DFPT Γ-point phonons, permittivity and Born charges with their ground state (30 atoms, 50 k-points, further k-points of its own for the field's response): 5.3 min on 4 vCPUs (AMD EPYC 9R45).", "pydefect, finite-size charge corrections, 17 runs: 2 to 5 s each on 4 vCPUs (AMD EPYC), summing to 52 s.", "Its runs, timed or not, include those on the perfect crystal, and the semilocal search for the defect's structures."]}}